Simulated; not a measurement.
{"formula": "TaRhSn", "space_group": "F-43m", "property": "lattice thermal conductivity", "of": {"temperature_K": 600}, "method": {"name": "the phonons' Boltzmann equation with three-phonon, four-phonon and isotope scattering, and wave-like tunnelling between branches, on forces from r²SCAN", "program": "The DFT code, phono3py 4.13 and FourPhonon 1.3, with our own scripts for the force constants", "known_error": "In our test of r²SCAN near 300 K on 44 crystals that are bonded in three dimensions, it lay typically 13% above single crystals' measured values and 50% above polycrystals', and one in ten was off by a factor of 2."}, "notes": ["The crystal is taken as perfectly ordered, and any mixing of its elements on one kind of site, as in a solid solution, would usually lower the conductivity, and greatly if their masses differ widely.", "The conductivity is a mean over directions, for the perfect lattice as it is at 0 K, whether or not that survives to this temperature.", "The force constants were fitted to the forces in 78 randomly displaced supercells, with Born charges found by perturbation theory with r²SCAN.", "The strongest bonds set the cubic forces' share, which says little of a loosely held atom.", "The carriers' medians are weighted by the heat that each mode carries, and that of the free path needn't be the product of the other two. These medians follow whichever modes still carry the heat, so more scattering can raise them.", "Branches are counted from the lowest at each wavevector.", "The phonons' mesh has 4,913 wavevectors, and a listed mode's share of the heat is that of all its equivalent wavevectors together. The modes nearest Γ also stand for the longer waves that the mesh misses, so their shares, and those of the lowest frequencies, depend on the mesh.", "Tunnelling between branches is in the conductivity, and is left out of the shares of the heat and of the medians.", "The grains' walls are taken to scatter every phonon.", "Wavevectors q are in the reciprocal axes of the conventional cell.", "The values leave out spin–orbit coupling.", "The remaining notes are on the crystal's structure and ground state.", "In an intermetallic compound, boride, carbide or silicide of a transition metal, the gap in r²SCAN can be too wide as well as too narrow.", "With spin–orbit coupling a gap in r²SCAN is usually too narrow, so it needn't be nearer the real one than the gap without."], "values": {"conductivity_W_per_m_K": 9.2, "isotopically_pure_conductivity_W_per_m_K": 9.3, "conductivity_in_100_nm_grains_W_per_m_K": 6.1, "frequency_below_which_heat_is_carried_in_100_nm_grains_cm-1": {"50%": 89, "90%": 158}, "percent_of_heat_by_the_lowest_three_branches_in_100_nm_grains": 79, "lattice_thermal_diffusivity_mm2_per_s": 4.4, "isochoric_heat_capacity_MJ_per_m3_K": 2.1, "heat_carriers": {"median_free_path_nm": 27, "median_speed_km_per_s": 2.5, "median_lifetime_ps": 8.8, "percent_of_heat_capacity_that_carries_half_the_heat": 2.3}, "frequency_below_which_heat_is_carried_cm-1": {"50%": 71, "90%": 151}, "percent_of_heat_by_frequency_cm-1": {"0 to 20": 6, "20 to 40": 21, "40 to 60": 15, "60 to 80": 13, "80 to 100": 15, "100 to 120": 8, "120 to 140": 7, "140 to 160": 7, "160 to 180": 4, "over 180": 3}, "percent_of_heat_by_branch": {"1": 25, "2": 27, "3": 34, "4": 5, "5": 4, "6": 5, "7 to 9": 1}, "modes_that_carry_the_most_heat": [{"branch": 3, "at": "q = (1/17, 1/17, 1/17)", "equivalent_wavevectors": 8, "frequency_cm-1": 28, "speed_km_per_s": 5.0, "lifetime_ps": 96, "percent_of_heat": 5.5}, {"branch": 3, "at": "q = (2/17, 0, 0)", "equivalent_wavevectors": 6, "frequency_cm-1": 31, "speed_km_per_s": 4.8, "lifetime_ps": 100, "percent_of_heat": 3.9}, {"branch": 3, "at": "q = (2/17, 2/17, 0)", "equivalent_wavevectors": 12, "frequency_cm-1": 44, "speed_km_per_s": 4.8, "lifetime_ps": 39, "percent_of_heat": 2.4}, {"branch": 3, "at": "q = (3/17, 1/17, 1/17)", "equivalent_wavevectors": 24, "frequency_cm-1": 52, "speed_km_per_s": 4.8, "lifetime_ps": 21, "percent_of_heat": 2.4}, {"branch": 2, "at": "q = (1/17, 1/17, 1/17)", "equivalent_wavevectors": 8, "frequency_cm-1": 14, "speed_km_per_s": 2.5, "lifetime_ps": 150, "percent_of_heat": 2.1}, {"branch": 1, "at": "q = (1/17, 1/17, 1/17)", "equivalent_wavevectors": 8, "frequency_cm-1": 14, "speed_km_per_s": 2.5, "lifetime_ps": 150, "percent_of_heat": 2.1}, {"branch": 1, "at": "q = (3/17, 1/17, 1/17)", "equivalent_wavevectors": 24, "frequency_cm-1": 27, "speed_km_per_s": 2.5, "lifetime_ps": 55, "percent_of_heat": 1.7}, {"branch": 2, "at": "q = (3/17, 1/17, 1/17)", "equivalent_wavevectors": 24, "frequency_cm-1": 28, "speed_km_per_s": 2.6, "lifetime_ps": 47, "percent_of_heat": 1.5}], "heat_capacity_weighted_anharmonic_linewidth_percent_of_frequency": 1.2, "cubic_forces_at_classical_thermal_displacements_percent_of_harmonic": 17, "four_phonon_percent_of_heat_carrying_phonons_scattering": 6, "tunnelling_percent_of_conductivity": 1}, "structure": {"cell": {"a": 6.155}, "sites": [["Ta", "4a", 0, 0, 0], ["Rh", "4c", 0.25, 0.25, 0.25], ["Sn", "4b", 0.5, 0.5, 0.5]], "relaxed_in": "r²SCAN", "starting_structure": "a calculated one from the Materials Project"}, "ground_state": {"method": "r²SCAN", "program": "dft", "energy_above_hull_meV_per_atom": 0, "magnetic_order": "none"}, "notes_on_the_results": {"notes": ["The conductivity would be 7% higher without four-phonon scattering, and 2% lower in the relaxation-time approximation.", "Our own correction for the longest sound waves, which phono3py's mesh samples poorly, gives 8% of the conductivity.", "By the fitted force constants, the lowest optical mode at Γ is 162 cm⁻¹, with 51% of its kinetic energy on Ta and 43% on Sn; and the lowest mode of the waves that double the cell, at L, is 98 cm⁻¹, moving the atoms mostly across the wavevector, with 40% of its kinetic energy on Ta, 31% on Rh and 28% on Sn. A mode can be low because its atoms are heavy, so these shares needn't show which atom is held most loosely.", "A separate calculation of its harmonic spectrum, by frozen waves, found no imaginary mode at its own wavevectors."]}, "run_times": {"this_property": ["Drawing of randomly displaced supercells: 1 s on 4 vCPUs (AMD EPYC).", "r²SCAN single point, 76 runs: from 16 s (18 atoms, 18 k-points) to 38 s (30 atoms, 16 k-points) on 4 vCPUs (AMD EPYC), summing to 31 min.", "r²SCAN single point, 6 runs (30 atoms): from 10 s (18 k-points) to 20 s (36 k-points) on 16 vCPUs (AMD EPYC), summing to 94 s.", "r²SCAN DFPT permittivity and Born charges with their ground state (3 atoms, 6×6×6 k-mesh, further k-points of its own for the field's response): 14 s on 4 vCPUs (Intel Xeon 6975P-C).", "phono3py and FourPhonon, phonon Boltzmann transport with three-phonon scattering and randomly sampled four-phonon processes, after a fit of force constants to given forces (3 atoms, 4,913 three-phonon q-points): 1.8 min on 16 vCPUs (AMD EPYC).", "Together these used 3.0 vCPU-hours."]}}